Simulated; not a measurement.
{"formula": "K6Si2O7", "space_group": "P2_1/c", "property": "Seebeck coefficient against doping and temperature", "of": {"carriers": "electrons"}, "method": {"name": "Boltzmann equation at a constant relaxation time, on r²SCAN's bands with spin–orbit coupling", "program": "The DFT code and BoltzTraP2 26.3.1", "known_error": "In our only tests with gaps over 1 eV in r²SCAN, on three oxides and TiCoSb, whose gaps reach 2.2 eV, it fell short of all 14 measured coefficients, typically by a third. Our checks add no k-points between the lines that a note describes, so a value can occasionally be off by several times what they show, above all where many bands cross near an edge, as in a supercell."}, "notes": ["Each mass is that of one parabolic band with as many electrons and the same conductivity or Seebeck coefficient.", "The values without an axis are for grains of all orientations side by side. In so low a symmetry the axes are the conductivity's principal ones, which are found anew at each doping and temperature.", "While one sign of carrier conducts, the coefficient depends on how the relaxation time changes with energy, and not on its length. The second set of values has scattering in proportion to the density of states, which in doped crystals missed measurements by more, nearly always falling short, and sometimes had the wrong sign.", "The highest power factor is sought among the dopings of 10¹⁷ to 10²¹ per cm³ that give the coefficient the carriers' own sign, and leave the Fermi level within 0.5 eV of the gap.", "Doping only moves the Fermi level in the static crystal's bands, which is crude at 10²¹ per cm³. Phonon drag and polarons are left out, and whether the crystal can be so doped or so heated isn't calculated.", "The remaining notes are on the crystal's structure and ground state.", "The gap in r²SCAN is typically 20 to 30% too narrow, by our tests."], "structure": {"cell": {"a": 6.436, "b": 8.87, "c": 10.855, "beta": 124.88}, "sites": [["K", "4e", 0.1028, 0.2179, 0.2224], ["K", "4e", 0.2931, 0.5262, 0.0454], ["K", "4e", 0.4708, 0.149, 0.0857], ["Si", "4e", 0.174, 0.636, 0.6263], ["O", "2a", 0, 0, 0], ["O", "4e", 0.0054, 0.2147, 0.4346], ["O", "4e", 0.2391, 0.5818, 0.7878], ["O", "4e", 0.4279, 0.6589, 0.6287]], "relaxed_in": "r²SCAN", "starting_structure": "a measured one from the Crystallography Open Database"}, "values": {"net_doping_per_cm3": [1e+18, 1e+19, 1e+20, 1e+21], "seebeck_coefficient_microvolt_per_K": {"300 K": [-401, -211, -67, null], "600 K": [-492, -296, -122, null], "900 K": [-545, -348, -165, null]}, "seebeck_coefficient_with_scattering_by_density_of_states_microvolt_per_K": {"300 K": [-357, -170, -44, null], "600 K": [-444, -250, -86, null], "900 K": [-496, -300, -122, null]}, "seebeck_coefficient_by_axis_microvolt_per_K": {"best conducting": {"300 K": [-401, null, -67, null], "600 K": [-492, -296, -123, null], "900 K": [-545, -349, -165, null]}, "second": {"300 K": [null, null, -67, null], "600 K": [-492, -296, -123, null], "900 K": [-545, -349, -165, null]}, "third": {"300 K": [-401, -211, -67, null], "600 K": [-491, -296, -122, null], "900 K": [-545, -348, -165, null]}}, "conductivity_over_relaxation_time_1e18_per_ohm_m_s": {"300 K": [0.057, 0.56, 5.4, null], "600 K": [0.055, 0.55, 5.3, null], "900 K": [0.054, 0.54, 5.2, null]}, "conductivity_over_relaxation_time_by_axis_1e18_per_ohm_m_s": {"best conducting": {"300 K": [0.059, null, 5.7, null], "600 K": [0.058, 0.57, 5.6, null], "900 K": [0.056, 0.56, 5.5, null]}, "second": {"300 K": [null, null, 5.4, null], "600 K": [0.055, 0.55, 5.3, null], "900 K": [0.054, 0.54, 5.2, null]}, "third": {"300 K": [0.055, 0.54, 5.2, null], "600 K": [0.053, 0.53, 5.1, null], "900 K": [0.052, 0.51, 5.0, null]}}, "fermi_level_above_the_conduction_band_bottom_eV": {"300 K": [-0.05, 0.01, 0.15, null], "600 K": [-0.17, -0.04, 0.14, null], "900 K": [-0.3, -0.11, 0.11, null]}, "conductivity_mass_in_electron_masses": {"300 K": [0.5, 0.5, 0.52, null], "600 K": [0.51, 0.51, 0.53, null], "900 K": [0.52, 0.52, 0.54, null]}, "seebeck_mass_in_electron_masses": {"300 K": [0.49, 0.49, 0.5, null], "600 K": [0.49, 0.49, 0.5, null], "900 K": [0.5, 0.5, 0.5, null]}, "highest_power_factor_over_relaxation_time_1e10_W_per_m_K2_s": {"300 K": 2.9, "600 K": 8.0, "900 K": 15}, "doping_at_that_power_factor_per_cm3": {"300 K": 3e+19, "600 K": 9e+19, "900 K": 2e+20}, "seebeck_coefficient_at_that_power_factor_microvolt_per_K": {"300 K": -131, "600 K": -132, "900 K": -132}, "gap_of_these_bands_eV": 4.26}, "ground_state": {"method": "r²SCAN", "program": "dft", "energy_above_hull_meV_per_atom": 0, "magnetic_order": "none"}, "notes_on_the_results": {"notes": ["The bands have a gap of 4.26 eV, against a gap of 4.26 eV without spin–orbit coupling.", "Within 0.3 eV of their bottom, the conduction bands have minima at Γ (one valley).", "The sums count the calculated bands' states within 1.2 eV of the band edges, with BoltzTraP2's limit on the Fermi function's argument (fd._FD_XMAX) set to 60. For the second set, our script finds the mean squared velocity at each energy in bins of 0.005 meV, on up to eight randomly shifted k-meshes.", "BoltzTraP2 interpolated the bands from 368 k-points that symmetry leaves distinct, and misses further points near the edges by about 1 meV. The crystal's lattice planes lie up to 8.9 Å apart, so each k-point near a band edge was put on a line of 12 across the zone, at right angles to those planes. As a check, the sums were repeated with lines of half as many, and with a Fourier series that is smoother from one line to the next, each time with other random shifts. That changes the given tables of Seebeck coefficients and conductivities by 5% or less, with a coefficient's size taken as at least 86 μV/K and at most 500. Any that it changes by over 5%, or doesn't give, is null, as is an axis's coefficient wherever its conductivity is. So is any mass or power factor that rests on one, or itself changes by over 10%, or whose best doping isn't settled.", "A Seebeck coefficient is also null where the Fermi level would lie over 0.5 eV beyond the gap, which wasn't calculated."]}, "run_times": {"this_property": ["r²SCAN+SOC single point with band energies, 3 runs (30 atoms, 24 k-points): from 40 s (bands at 46 k-points) to 2.0 min (bands at 74 k-points) on 16 vCPUs, summing to 3.5 min.", "r²SCAN+SOC single point with band energies, 2 runs (30 atoms, 24 k-points, bands at 128 k-points): 2.6 to 4.7 min each on 16 vCPUs (Intel Xeon).", "BoltzTraP2, band interpolation and Boltzmann transport, 3 runs (30 atoms, 17 bands): from 14 s (263 irreducible k-points) to 16 s (368 irreducible k-points) on 4 vCPUs (AMD EPYC), summing to 46 s.", "BoltzTraP2, band interpolation and search for valleys (30 atoms, 17 bands, 118 irreducible k-points): 3 s on 4 vCPUs (AMD EPYC).", "Together these used 2.9 vCPU-hours."]}}